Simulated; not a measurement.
{"material": "amorphous Ca₀.₉Pr₀.₁O₁.₀₅ on GaN", "family": "amorphous insulators on GaN and silicon carbide", "design": {"channel": "GaN", "host": "Ca", "guest": "Pr", "share": 0.1, "nitrogen": 0}, "what": "one cell of amorphous Ca₀.₉Pr₀.₁O₁.₀₅", "formula": "Ca50Pr6O59", "method": "Quenched from the melt with the learned potential PET-MAD, which also gave the vibrations, and relaxed with its cell in r²SCAN (our DFT code). The gap with vibrations is from one snapshot, so its difference from the gap at rest is noisy. A gap is at Γ. It passes over one filled level for every 20 anions, and up to as many empty ones that are spread over fewer than ten atoms. Our DFT code is version 0.2.0, and VASP is version 6.6.1, in our patched build r10. PET-MAD gives forces in two ways, as the gradient of its energy and by a quicker direct prediction, which needn't agree with it. This cell was quenched with the gradient, and the glasses in the method's own check against measurements with the direct forces. The optical permittivity is from r²SCAN in VASP.", "check_against_measurements": {"summary": "Barriers for holes were compared with 18 photoemission values from three groups, mostly of simple oxides on GaN. A change of insulator within one group's values was 0.63 eV off, against 1.03 eV for predicting no change, but among the metal oxides alone it was hardly better than predicting no change. Barriers for electrons failed the same check (1.6 eV off, no better than no change), and oxynitrides, the interface's own dipole and the other properties are unchecked.", "properties": {"barrier for holes": {"bar": "missed, with an error in a change of 0.63 eV, where 0.5 was allowed and predicting no change gives 1.03", "least_change_taken_as_resolved": "0.65 eV"}}, "failed": {"barrier for electrons": "an error in a change of 1.63 eV, against a bar of 0.50 and 1.60 for predicting no change"}}, "known_limit": "Against 12 measured cases on GaN and SiC, ten of this method's conduction edges were within about 0.8 eV, as often high as low. MgO's was about 3 eV too low, and that of an oxide of Al and Ti 1.5 eV too high. So a change in the barrier for electrons between insulators was no better than predicting none. Where our DFT code holds a lanthanide's 4f shell in the core, it uses pslibrary's PAW files with an added f projector. That projector was set by agreement with VASP, so a repeat in VASP isn't wholly independent.", "caveats": ["The learned potential treated Pr as La. DFT has Pr with its 4f shell in the core, so the edges leave out any 4f levels.", "By our own rule, a cell is partly crystallised if its cations' strongest Bragg peak is over half a perfect crystal's. Glassy ones have 0.15 to 0.4 of it, and some lie between.", "The hybrid's gaps of these glasses can miss those of real films by about 2 eV either way. Silica's is 9.9 eV against a measured 8.9 (Afanas'ev and Stesmans, 2000), and MgO's barriers on GaN are 2.3 eV for holes and 0.1 for electrons, against a measured 1.2 and 2.8 (Supardan and colleagues, 2019)."], "quench_ps": 14.1, "partly_crystallised": false, "density_g_cm3": 3.419, "optical_permittivity_zz": 3.497, "gap_ev": {"r2scan": 3.322, "hse06": 4.235, "dielectric_dependent_pbe0": 5.264, "dielectric_dependent_pbe0_with_vibrations": 5.192}, "cations": {"Ca": {"anions_around": 5.16, "median_bond_angstrom": 2.337}, "Pr": {"anions_around": 6.0, "median_bond_angstrom": 2.416}}, "largest_force_left_ev_angstrom": 0.03, "structure_from_learned_potential": {"lattice_angstrom": [[12.294, 0.0, 0.0], [0.0, 12.294, 0.0], [0.0, 0.0, 12.294]], "sites_fractional": [["O", 0.9082, 0.1773, 0.4243], ["O", 0.2507, 0.018, 0.811], ["O", 0.8874, 0.3955, 0.9275], ["O", 0.3396, 0.6629, 0.4172], ["Ca", 0.2426, 0.9109, 0.2365], ["O", 0.8745, 0.1965, 0.7381], ["O", 0.0754, 0.2044, 0.9424], ["Ca", 0.9776, 0.2328, 0.5914], ["Ca", 0.8877, 0.9249, 0.877], ["Ca", 0.3934, 0.8928, 0.7312], ["O", 0.1721, 0.7722, 0.1367], ["Ca", 0.4062, 0.1247, 0.7898], ["Ca", 0.6378, 0.8927, 0.6028], ["Ca", 0.5299, 0.2345, 0.9842], ["Ca", 0.9633, 0.5114, 0.3739], ["O", 0.899, 0.1839, 0.1096], ["Ca", 0.3724, 0.6066, 0.5962], ["Ca", 0.3351, 0.4554, 0.9564], ["Ca", 0.5468, 0.3952, 0.7136], ["Ca", 0.2485, 0.1616, 0.5365], ["O", 0.0028, 0.606, 0.8138], ["O", 0.5274, 0.8476, 0.4593], ["O", 0.7774, 0.0676, 0.9328], ["Pr", 0.8022, 0.017, 0.1132], ["Ca", 0.3454, 0.7416, 0.0847], ["Ca", 0.6394, 0.6501, 0.6744], ["O", 0.716, 0.5911, 0.0428], ["O", 0.7533, 0.8235, 0.9759], ["O", 0.6446, 0.2982, 0.8379], ["O", 0.155, 0.461, 0.9632], ["O", 0.4448, 0.1774, 0.3956], ["Ca", 0.5476, 0.2364, 0.2493], ["O", 0.5404, 0.0137, 0.7073], ["Ca", 0.2544, 0.1937, 0.0148], ["Ca", 0.0687, 0.7514, 0.4246], ["O", 0.3993, 0.5132, 0.7867], ["Ca", 0.4316, 0.6755, 0.8717], ["Ca", 0.4498, 0.3431, 0.4812], ["O", 0.9975, 0.9405, 0.0151], ["O", 0.6694, 0.3334, 0.5848], ["Pr", 0.697, 0.1181, 0.7691], ["O", 0.4237, 0.2462, 0.6415], ["O", 0.9384, 0.6824, 0.3002], ["O", 0.534, 0.7731, 0.7509], ["Ca", 0.306, 0.2248, 0.2677], ["Ca", 0.0558, 0.0254, 0.4142], ["O", 0.8178, 0.5666, 0.4652], ["Ca", 0.7085, 0.4283, 0.9534], ["O", 0.4308, 0.5816, 0.0569], ["O", 0.4958, 0.819, 0.9951], ["Ca", 0.6114, 0.9024, 0.8708], ["Ca", 0.9014, 0.5947, 0.6328], ["Ca", 0.1211, 0.4531, 0.5681], ["Ca", 0.7842, 0.2898, 0.2006], ["O", 0.0641, 0.6351, 0.5641], ["Ca", 0.0468, 0.2711, 0.3119], ["O", 0.1752, 0.1557, 0.3742], ["Pr", 0.7877, 0.7477, 0.3975], ["O", 0.3663, 0.2809, 0.8919], ["Pr", 0.6348, 0.7523, 0.1064], ["Ca", 0.1734, 0.9379, 0.6519], ["Ca", 0.036, 0.3582, 0.0673], ["O", 0.4235, 0.4015, 0.3014], ["Ca", 0.4308, 0.9968, 0.0673], ["O", 0.1427, 0.2997, 0.6888], ["O", 0.9481, 0.4185, 0.6351], ["O", 0.7633, 0.9408, 0.739], ["O", 0.9484, 0.6621, 0.0524], ["O", 0.7342, 0.5393, 0.7801], ["O", 0.6349, 0.6197, 0.2822], ["O", 0.5393, 0.5326, 0.5746], ["Ca", 0.2805, 0.5003, 0.3639], ["O", 0.6734, 0.0377, 0.4836], ["Ca", 0.8259, 0.0183, 0.3645], ["Ca", 0.1332, 0.7077, 0.7343], ["Ca", 0.4873, 0.7219, 0.3401], ["Ca", 0.5756, 0.9723, 0.3289], ["O", 0.714, 0.8681, 0.2484], ["O", 0.0318, 0.8653, 0.7561], ["Ca", 0.0367, 0.4211, 0.8203], ["Ca", 0.7292, 0.2131, 0.4629], ["O", 0.0862, 0.0817, 0.5971], ["Ca", 0.5387, 0.4874, 0.1756], ["O", 0.7713, 0.7495, 0.5928], ["Ca", 0.1687, 0.9062, 0.9447], ["O", 0.2536, 0.735, 0.9069], ["O", 0.1775, 0.8896, 0.4069], ["O", 0.4272, 0.8631, 0.223], ["Ca", 0.3365, 0.8455, 0.4825], ["Ca", 0.1173, 0.6356, 0.9918], ["O", 0.674, 0.3348, 0.3413], ["Ca", 0.3077, 0.3615, 0.7228], ["O", 0.1574, 0.2585, 0.1601], ["O", 0.9226, 0.4149, 0.2219], ["Ca", 0.7956, 0.3695, 0.7215], ["O", 0.9616, 0.9875, 0.2395], ["O", 0.2423, 0.0127, 0.0798], ["Ca", 0.8927, 0.2114, 0.9277], ["O", 0.6287, 0.3449, 0.0996], ["Ca", 0.0592, 0.0887, 0.1111], ["Pr", 0.6607, 0.4839, 0.4407], ["Pr", 0.841, 0.6528, 0.9051], ["O", 0.3358, 0.0049, 0.5849], ["Ca", 0.8971, 0.8852, 0.6309], ["Ca", 0.995, 0.8128, 0.1563], ["Ca", 0.4929, 0.09, 0.5476], ["O", 0.6937, 0.1097, 0.2437], ["O", 0.9216, 0.878, 0.4533], ["O", 0.4206, 0.1754, 0.1264], ["Ca", 0.1096, 0.1417, 0.7797], ["O", 0.283, 0.775, 0.6462], ["O", 0.5231, 0.0638, 0.9236], ["O", 0.1142, 0.4212, 0.3931], ["O", 0.3056, 0.4427, 0.5461], ["Ca", 0.8487, 0.5721, 0.169]]}, "structure_after_r2scan": {"lattice_angstrom": [[12.106, 0.138, -0.121], [0.138, 12.273, -0.071], [-0.121, -0.071, 12.403]], "sites_fractional": [["O", 0.8994, 0.191, 0.4169], ["O", 0.2391, 0.0231, 0.817], ["O", 0.88, 0.4068, 0.9253], ["O", 0.3396, 0.6655, 0.4196], ["Ca", 0.248, 0.905, 0.2281], ["O", 0.8762, 0.197, 0.7414], ["O", 0.0669, 0.2168, 0.9398], ["Ca", 0.9653, 0.2335, 0.586], ["Ca", 0.8825, 0.9174, 0.879], ["Ca", 0.3916, 0.8924, 0.7374], ["O", 0.1744, 0.7717, 0.1255], ["Ca", 0.3976, 0.1229, 0.7828], ["Ca", 0.6403, 0.895, 0.6015], ["Ca", 0.53, 0.2279, 0.9786], ["Ca", 0.9699, 0.5117, 0.3728], ["O", 0.8965, 0.1861, 0.1081], ["Ca", 0.3704, 0.609, 0.5973], ["Ca", 0.3398, 0.4538, 0.9545], ["Ca", 0.5565, 0.4176, 0.7143], ["Ca", 0.2337, 0.1654, 0.5534], ["O", 0.0013, 0.6066, 0.8164], ["O", 0.515, 0.8705, 0.4593], ["O", 0.7689, 0.0667, 0.9334], ["Pr", 0.8063, 0.0189, 0.1141], ["Ca", 0.3497, 0.7368, 0.0772], ["Ca", 0.647, 0.6606, 0.6749], ["O", 0.7126, 0.5868, 0.0533], ["O", 0.754, 0.8138, 0.9735], ["O", 0.6446, 0.2969, 0.8359], ["O", 0.1579, 0.4599, 0.9675], ["O", 0.4776, 0.1617, 0.3859], ["Ca", 0.5472, 0.2389, 0.2379], ["O", 0.5391, 0.0136, 0.7041], ["Ca", 0.2524, 0.1925, 0.0091], ["Ca", 0.0794, 0.7475, 0.4284], ["O", 0.4007, 0.5113, 0.7855], ["Ca", 0.4395, 0.6724, 0.87], ["Ca", 0.4573, 0.3295, 0.48], ["O", 0.9908, 0.941, 0.0197], ["O", 0.6652, 0.3383, 0.5784], ["Pr", 0.6948, 0.1179, 0.7654], ["O", 0.4132, 0.2331, 0.6294], ["O", 0.9489, 0.6826, 0.3022], ["O", 0.5332, 0.7744, 0.7503], ["Ca", 0.3073, 0.2205, 0.2682], ["Ca", 0.0647, 0.0212, 0.4104], ["O", 0.8274, 0.5695, 0.465], ["Ca", 0.6954, 0.4299, 0.9563], ["O", 0.4405, 0.5777, 0.0547], ["O", 0.4968, 0.8174, 0.989], ["Ca", 0.6133, 0.9025, 0.8705], ["Ca", 0.9106, 0.5999, 0.6318], ["Ca", 0.1248, 0.4462, 0.5704], ["Ca", 0.7872, 0.2902, 0.2081], ["O", 0.0748, 0.6286, 0.5666], ["Ca", 0.0472, 0.2694, 0.3129], ["O", 0.1813, 0.1578, 0.3828], ["Pr", 0.7974, 0.7513, 0.3967], ["O", 0.3658, 0.2796, 0.8889], ["Pr", 0.6332, 0.7537, 0.1085], ["Ca", 0.1673, 0.9402, 0.6652], ["Ca", 0.0371, 0.3603, 0.0696], ["O", 0.4158, 0.3893, 0.3007], ["Ca", 0.4289, 0.9935, 0.0617], ["O", 0.1463, 0.2898, 0.6832], ["O", 0.9489, 0.4199, 0.6439], ["O", 0.7637, 0.9401, 0.7392], ["O", 0.9514, 0.6562, 0.0589], ["O", 0.7111, 0.534, 0.7862], ["O", 0.6358, 0.6269, 0.2913], ["O", 0.5447, 0.5506, 0.5759], ["Ca", 0.2833, 0.4973, 0.371], ["O", 0.6885, 0.032, 0.4877], ["Ca", 0.8321, 0.0214, 0.3655], ["Ca", 0.1359, 0.7063, 0.74], ["Ca", 0.4865, 0.7319, 0.3451], ["Ca", 0.5782, 0.9852, 0.3284], ["O", 0.7223, 0.8704, 0.2449], ["O", 0.0297, 0.8649, 0.7616], ["Ca", 0.037, 0.4177, 0.825], ["Ca", 0.7105, 0.2126, 0.4493], ["O", 0.0666, 0.074, 0.5962], ["Ca", 0.5444, 0.4854, 0.1833], ["O", 0.7766, 0.756, 0.5883], ["Ca", 0.1633, 0.9036, 0.9454], ["O", 0.2557, 0.7317, 0.9022], ["O", 0.1824, 0.8846, 0.3907], ["O", 0.4363, 0.8544, 0.2114], ["Ca", 0.3298, 0.8486, 0.4897], ["Ca", 0.1176, 0.6356, 0.9894], ["O", 0.6638, 0.3487, 0.3338], ["Ca", 0.3141, 0.3572, 0.7199], ["O", 0.1561, 0.2512, 0.1613], ["O", 0.9269, 0.4139, 0.2228], ["Ca", 0.7953, 0.3712, 0.7259], ["O", 0.9679, 0.993, 0.2404], ["O", 0.2401, 0.0107, 0.077], ["Ca", 0.8794, 0.218, 0.9319], ["O", 0.6266, 0.3407, 0.097], ["Ca", 0.06, 0.0897, 0.1108], ["Pr", 0.6652, 0.492, 0.4455], ["Pr", 0.8373, 0.638, 0.9136], ["O", 0.3232, 0.005, 0.5938], ["Ca", 0.9004, 0.9039, 0.6274], ["Ca", 0.9968, 0.8104, 0.1593], ["Ca", 0.4821, 0.0737, 0.5426], ["O", 0.7001, 0.1145, 0.2482], ["O", 0.9333, 0.8778, 0.4526], ["O", 0.4192, 0.1724, 0.1206], ["Ca", 0.0878, 0.1439, 0.7803], ["O", 0.2785, 0.7778, 0.6491], ["O", 0.5129, 0.0585, 0.9177], ["O", 0.1191, 0.4157, 0.3967], ["O", 0.3129, 0.4417, 0.5486], ["Ca", 0.8509, 0.5731, 0.1746]]}, "run_times": ["r²SCAN and HSE06 on the channel's crystal in our DFT code (4 atoms): 11 s on 16 vCPUs (Intel Xeon).", "melt and quench of the insulator on the channel with PET-MAD, 10 runs (292 atoms): 1,113 to 1,655 s each on 16 vCPUs (AMD EPYC).", "r²SCAN relaxation of the stack in our DFT code, 10 runs (382 atoms): 579 to 1,709 s each on 16 vCPUs (Intel Xeon).", "melt, quench and vibrations of the glass with PET-MAD, on its energy's gradient, 6 runs (115 atoms): 2,747 to 2,853 s each on 4 vCPUs (AMD EPYC).", "r²SCAN relaxation of the glass in our DFT code, 6 runs (115 atoms): 248 to 615 s each on 16 vCPUs (AMD EPYC, Intel Xeon).", "levels of the glass in our DFT code, once with HSE06 and twice with dielectric-dependent PBE0, 6 runs (115 atoms): 526 to 1,314 s each on 16 vCPUs (Intel Xeon)."]}